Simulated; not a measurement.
{"formula": "Ba2ZrS4", "space_group": "I4/mmm", "property": "relaxed structure and ground state", "method": {"name": "revPBE", "program": "dft", "in_general": "The crystal is relaxed with density functional theory in a plane-wave PAW code, using revPBE, a GGA functional, with spin. DFT starts from a learned potential's guess (PET-MAD or PET-OMat) where that lies near the starting structure, and from the starting structure too where the guess goes far. A few collinear magnetic orders are tried wherever a moment survives, and the relaxation keeps the starting symmetry unless such an order lowers it. All this is at 0 K, for perfectly ordered crystals, without zero-point energy, spin–orbit coupling, a Hubbard U or long-range dispersion forces."}, "structure": {"cell": {"a": 5.033, "c": 15.932}, "sites": [["Ba", "4e", 0, 0, 0.3582], ["Zr", "2a", 0, 0, 0], ["S", "4c", 0, 0.5, 0], ["S", "4e", 0, 0, 0.163]], "relaxed_in": "revPBE", "starting_structure": "a calculated one from the Materials Project", "before_relaxation": {"space_group": "I4/mmm", "cell": {"a": 4.989, "c": 15.881}, "sites": [["Ba", "4e", 0, 0, 0.3582], ["Zr", "2a", 0, 0, 0], ["S", "4c", 0, 0.5, 0], ["S", "4e", 0, 0, 0.1627]]}}, "values": {"volume_Å3_per_atom": 28.82, "density_g_per_cm3": 4.07, "formation_energy_eV_per_atom": -1.878, "band_gap_eV": 0.68, "least_direct_gap_eV": 0.86, "magnetic_order": "none"}, "notes_on_the_results": {"notes": ["Relaxed Ba₂ZrS₄: space group I4/mmm, 7 atoms in the primitive cell, 28.82 Å³ per atom, 4.07 g/cm³", "Neighbours: Ba has 9 S (1 at 3.11, 4 at 3.38 and 4 at 3.57 Å). Zr has 6 S (4 at 2.52 and 2 at 2.60 Å) [ZrS₆ octahedron]. S1 has 2 Zr at 2.52 Å (180° apart) and 4 Ba at 3.38 Å. S2 has 1 Zr at 2.60 Å and 5 Ba (1 at 3.11 and 4 at 3.57 Å).", "Formation energy: −1.878 eV per atom, from bcc Ba (space group Im-3m), hcp Zr (space group P6_3/mmc) and orthorhombic S₈ (space group Fddd).", "Magnetism: no moments survive from a start with parallel spins.", "Band gap (revPBE): 0.68 eV, indirect, from the zone-boundary point k = (0.5, 0.5, 0) to Γ. The least direct gap is 0.86 eV, at Γ. Here k is in the reciprocal axes of the conventional cell."]}, "run_times": {"this_calculation": ["revPBE single point, 3 runs (7 atoms): from 5 s (243 k-points) to 6 s (256 k-points) on 4 vCPUs, summing to 17 s.", "revPBE relaxation (7 atoms, 100 k-points, 5 steps): 10 s on 4 vCPUs (Intel Xeon).", "revPBE single point with band energies, 2 runs (7 atoms, 147 k-points): 7 s (bands at 66 k-points) and 8 s (bands at 7 k-points) on 4 vCPUs.", "Together these used 2.8 vCPU-minutes."]}}